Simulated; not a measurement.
{"material": "amorphous SiO₂/largely crystalline HfO₂ with an oxide layer of 75% Mo and 25% Ta", "family": "dipole layers between amorphous silica and largely crystalline hafnia", "design": {"dopant": "Ta", "codopant": "Mo", "share": 75}, "added_cations_1e14_per_cm2": {"Mo": 5.44, "Ta": 1.81}, "method": "Learned potentials made this structure. NEP89 quenched the two films, and PET-MAD relaxed them, and then, with every mass set to 25 u, melted the middle of the stack at 5000 K, held it at 3200 K for 4.5 ps, cooled it to 1400 K in 9 ps and then to 100 K, and relaxed it. r²SCAN at 500 eV (PAW, Γ point, dipole correction) then relaxed it for up to 12 steps, towards 0.12 eV/Å. Atoms tagged 0 stayed where the potentials put them, and those tagged 2 moved as one body. The undoped stacks' and crystalline oxides' values were calculated beforehand in the DFT code, with the same PAW files. A threshold shift is the vacuum step of a blank, which is the same stack with a layer of HfO₂, less this stack's.", "check_against_measurements": "This method missed its check: for six elements, differences between mean shifts were 0.32 V off, where 0.25 was allowed and predicting no change gives 0.44. That supports a large change's direction, and not its size. The other quantities are unchecked. No measured shift was compared for Mo.", "limits": "There is no silicon channel, gate metal or fixed charge, and the layer was put at the interface by hand. The potentials have no explicit long-range electrostatics. PET-MAD's energies favour large dipoles more than r²SCAN's do, so it probably exaggerates differences between layers. The slab's free faces can set its gap. The melt's height is fixed by an assumed volume for each oxide, which the added thickness mostly repeats.", "note": "This is one small glass. Its step scatters from glass to glass by 0.6 to 1.2 V, depending on the layer, so only the mean of many is a prediction. A state's shares are as the DFT code divides it among the atoms, and another division would give other shares.", "zero_of_the_shifts": "The blank only adds HfO₂ to HfO₂, which should shift nothing, yet its vacuum step lies 0.26 ± 0.05 V from that of the stack with no layer, for an unknown cause. So the zero of these shifts is unsure by about that much, and those from the blank were mostly more negative than the measured ones.", "threshold_shift_of_all_cells_V": {"mean": -0.42, "standard_error": 0.08, "cells": 127, "mean_from_the_stack_with_no_layer": -0.156}, "r2SCAN": {"vacuum_step_hafnia_less_silica_eV": -0.525, "slab_gap_eV": 1.959, "highest_filled_state_shares": {"O": 0.96, "Si": 0.0, "Hf": 0.02, "Mo": 0.01, "Ta": 0.0}, "lowest_empty_state_shares": {"O": 0.4, "Si": 0.03, "Hf": 0.0, "Mo": 0.57, "Ta": 0.0}, "threshold_shift_V": -1.478, "largest_force_left_eV_per_angstrom": 0.1, "dopants": {"Mo": {"effective_coordination_number": 4.0, "oxygen_bond_angstrom": 1.796, "share_of_its_oxygens_on_Si": 0.25, "share_of_its_oxygens_on_Hf": 0.38}, "Ta": {"effective_coordination_number": 6.6, "oxygen_bond_angstrom": 2.029, "share_of_its_oxygens_on_Si": 0.0, "share_of_its_oxygens_on_Hf": 0.86}}, "Si_O_Si_bridges": 43, "oxygens_on_one_Si": 10, "O_O_bonds": 0}, "structure_from_the_learned_potentials": {"cell_angstrom": [10.5, 10.5, 31.0], "elements": "O O Si O Si Si Si O O O O Si O O O O O O O Si O Si O Si O Si Si O O Si O Si O O O O O Si O O Si O Si Si O O Si O O O O Si Si O O O Si O Si O O O O O O O O Si O Si Si O Hf O O Hf O Hf O O Hf O Hf O O O O O Hf Hf O O Hf O O O O Hf O O Hf O O O O O O O Hf Hf O O O O Hf O Hf O Hf Hf O O Hf Hf Hf O O Hf O O Hf O Hf O O O O Hf O Hf O O O O O O O Mo Mo O Mo O O O O O O O O Ta O Ta Mo O O O O Mo O O O O O O Mo", "tags": "0111000110110110100101010110110110111100010001011111101100011000100111012211111112222121122112112121121111221221212222211222112122222111221121211111111111111111111111111111111", "positions_angstrom": [[1.367, 3.552, 9.108], [9.525, 3.428, 14.198], [6.909, 4.822, 9.62], [4.578, 3.235, 13.361], [2.68, 0.043, 7.313], [1.785, 3.06, 7.612], [7.221, 2.867, 5.997], [7.07, 9.623, 13.935], [9.04, 9.359, 11.097], [1.906, 1.447, 7.545], [6.417, 9.245, 11.401], [6.296, 8.726, 12.931], [5.672, 4.278, 8.7], [0.89, 10.362, 11.839], [6.776, 7.197, 13.017], [3.459, 10.0, 8.659], [5.475, 1.537, 15.179], [0.466, 3.497, 6.686], [2.461, 7.602, 8.638], [3.916, 2.671, 11.979], [6.526, 1.433, 5.595], [0.039, 6.346, 11.943], [8.234, 2.994, 7.349], [7.628, 9.975, 10.606], [9.153, 5.465, 6.619], [7.495, 6.13, 12.063], [0.527, 7.594, 14.473], [6.089, 9.77, 6.829], [7.64, 1.05, 10.788], [5.925, 2.672, 14.099], [8.081, 5.749, 8.937], [0.139, 9.229, 10.971], [0.707, 2.479, 11.44], [5.876, 3.805, 6.21], [2.938, 1.408, 12.327], [0.682, 5.12, 11.125], [6.466, 5.83, 10.841], [1.43, 3.741, 10.712], [10.291, 7.312, 7.932], [7.688, 7.738, 7.407], [4.943, 3.433, 7.52], [1.91, 8.35, 13.814], [8.811, 6.591, 7.74], [9.366, 3.856, 6.467], [3.839, 0.305, 6.165], [3.576, 8.471, 10.808], [5.399, 0.698, 6.562], [5.149, 2.245, 10.993], [10.359, 2.359, 16.434], [7.789, 4.859, 12.973], [3.358, 6.346, 12.594], [8.225, 4.326, 14.417], [10.063, 2.055, 14.881], [5.242, 8.067, 8.619], [7.445, 3.525, 10.442], [2.983, 3.77, 11.224], [3.756, 8.474, 9.191], [8.5, 3.417, 5.077], [6.584, 8.789, 7.997], [6.894, 2.231, 12.876], [8.983, 6.564, 11.559], [1.533, 9.385, 7.016], [3.312, 3.668, 7.31], [7.314, 9.8, 9.046], [6.862, 3.648, 14.989], [0.505, 9.265, 9.409], [5.182, 1.82, 7.752], [1.305, 1.326, 12.427], [0.827, 1.558, 13.948], [6.769, 2.299, 11.262], [1.046, 8.33, 8.195], [0.761, 7.772, 11.478], [8.399, 9.614, 24.389], [4.901, 0.549, 25.916], [4.901, 4.115, 22.249], [8.547, 9.654, 15.277], [6.569, 4.007, 20.353], [6.59, 7.908, 21.84], [1.516, 9.263, 22.229], [8.356, 6.86, 21.984], [1.621, 10.277, 20.326], [10.146, 5.481, 24.107], [1.394, 4.362, 24.393], [3.149, 0.226, 24.104], [3.147, 5.473, 24.098], [6.51, 6.449, 20.354], [10.149, 0.231, 24.096], [8.882, 0.989, 14.748], [1.416, 5.341, 20.49], [6.649, 6.949, 25.489], [1.397, 0.548, 25.917], [3.215, 1.166, 20.236], [4.887, 0.113, 20.623], [1.394, 2.99, 25.867], [4.92, 6.751, 22.153], [10.241, 9.877, 16.493], [4.894, 2.991, 25.871], [10.146, 2.702, 21.682], [3.146, 2.947, 23.911], [8.495, 4.094, 22.1], [6.653, 2.664, 21.813], [8.396, 5.801, 25.923], [10.089, 9.548, 20.643], [3.265, 6.397, 20.435], [1.391, 6.775, 22.007], [1.335, 4.032, 22.208], [10.147, 8.204, 23.91], [6.648, 8.202, 23.906], [8.261, 5.4, 20.48], [10.148, 6.951, 25.495], [4.898, 5.8, 25.912], [5.355, 0.05, 18.421], [10.149, 2.955, 23.909], [10.099, 6.37, 20.309], [3.149, 6.946, 25.485], [3.148, 8.199, 23.902], [10.15, 1.698, 25.491], [6.65, 0.23, 24.099], [6.649, 1.696, 25.494], [3.047, 2.576, 21.754], [8.458, 1.499, 22.141], [8.399, 0.548, 25.917], [1.398, 9.613, 24.388], [3.148, 1.696, 25.495], [10.183, 7.874, 21.793], [4.697, 5.103, 18.674], [8.398, 8.243, 25.862], [3.17, 7.877, 21.84], [4.897, 8.241, 25.86], [8.4, 2.99, 25.864], [4.898, 4.358, 24.392], [6.649, 5.477, 24.1], [8.398, 4.365, 24.394], [4.879, 1.595, 22.055], [3.198, 3.959, 20.355], [8.214, 9.395, 22.252], [1.4, 8.241, 25.861], [4.899, 9.612, 24.388], [3.357, 9.178, 20.304], [0.283, 2.233, 18.335], [1.4, 5.8, 25.918], [6.59, 9.22, 20.236], [6.643, 2.951, 23.913], [8.392, 9.861, 18.711], [9.746, 8.492, 14.162], [1.228, 8.441, 18.888], [4.581, 2.584, 17.594], [1.155, 9.018, 17.219], [3.174, 4.391, 17.865], [7.223, 2.159, 17.467], [7.632, 6.274, 16.847], [2.087, 2.908, 18.088], [8.186, 8.017, 16.66], [6.762, 10.12, 16.516], [1.245, 1.46, 21.654], [3.302, 4.696, 16.214], [0.017, 3.779, 19.928], [0.38, 6.245, 13.537], [9.533, 1.523, 19.945], [8.393, 0.12, 20.696], [8.641, 5.483, 15.504], [4.888, 5.294, 20.642], [6.801, 9.264, 18.162], [4.956, 9.346, 22.274], [1.038, 0.436, 18.508], [4.665, 8.694, 13.287], [2.664, 9.591, 16.703], [3.17, 7.992, 12.559], [0.89, 7.476, 16.042], [6.25, 7.637, 18.119], [6.721, 1.175, 20.386], [8.121, 5.455, 18.357], [1.893, 5.501, 18.441], [6.095, 5.915, 16.293], [5.758, 1.461, 17.042]]}, "structure_after_r2SCAN": {"cell_angstrom": [10.5, 10.5, 31.0], "elements": "O O Si O Si Si Si O O O O Si O O O O O O O Si O Si O Si O Si Si O O Si O Si O O O O O Si O O Si O Si Si O O Si O O O O Si Si O O O Si O Si O O O O O O O O Si O Si Si O Hf O O Hf O Hf O O Hf O Hf O O O O O Hf Hf O O Hf O O O O Hf O O Hf O O O O O O O Hf Hf O O O O Hf O Hf O Hf Hf O O Hf Hf Hf O O Hf O O Hf O Hf O O O O Hf O Hf O O O O O O O Mo Mo O Mo O O O O O O O O Ta O Ta Mo O O O O Mo O O O O O O Mo", "tags": "0111000110110110100101010110110110111100010001011111101100011000100111012211111112222121122112112121121111221221212222211222112122222111221121211111111111111111111111111111111", "positions_angstrom": [[1.367, 3.552, 9.108], [9.559, 3.496, 14.35], [6.916, 4.811, 9.631], [4.613, 3.231, 13.387], [2.68, 0.043, 7.313], [1.785, 3.06, 7.612], [7.221, 2.867, 5.997], [7.08, 9.613, 13.95], [9.052, 9.36, 11.092], [1.906, 1.447, 7.545], [6.43, 9.237, 11.406], [6.319, 8.717, 12.939], [5.672, 4.278, 8.7], [0.893, 10.406, 11.826], [6.811, 7.191, 13.009], [3.459, 10.0, 8.659], [5.526, 1.541, 15.225], [0.466, 3.497, 6.686], [2.461, 7.602, 8.638], [3.934, 2.672, 12.015], [6.526, 1.433, 5.595], [0.076, 6.372, 11.934], [8.234, 2.994, 7.349], [7.634, 9.971, 10.611], [9.153, 5.465, 6.619], [7.549, 6.123, 12.072], [0.53, 7.624, 14.461], [6.089, 9.77, 6.829], [7.65, 1.043, 10.803], [5.96, 2.671, 14.139], [8.081, 5.749, 8.937], [0.151, 9.257, 10.976], [0.726, 2.526, 11.465], [5.876, 3.805, 6.21], [2.935, 1.429, 12.37], [0.75, 5.166, 11.103], [6.501, 5.811, 10.861], [1.465, 3.762, 10.717], [10.291, 7.312, 7.932], [7.688, 7.738, 7.407], [4.943, 3.433, 7.52], [1.911, 8.395, 13.792], [8.811, 6.591, 7.74], [9.366, 3.856, 6.467], [3.839, 0.305, 6.165], [3.586, 8.482, 10.804], [5.399, 0.698, 6.562], [5.159, 2.22, 11.027], [10.387, 2.284, 16.5], [7.885, 4.865, 12.982], [3.33, 6.356, 12.597], [8.25, 4.401, 14.479], [10.058, 2.066, 14.941], [5.242, 8.067, 8.619], [7.443, 3.504, 10.435], [3.019, 3.763, 11.216], [3.756, 8.474, 9.191], [8.5, 3.417, 5.077], [6.584, 8.789, 7.997], [6.919, 2.232, 12.9], [9.023, 6.57, 11.528], [1.533, 9.385, 7.016], [3.312, 3.668, 7.31], [7.314, 9.8, 9.046], [6.886, 3.684, 14.988], [0.505, 9.265, 9.409], [5.182, 1.82, 7.752], [1.301, 1.361, 12.454], [0.798, 1.576, 13.964], [6.78, 2.288, 11.292], [1.046, 8.33, 8.195], [0.791, 7.808, 11.483], [8.501, 9.316, 24.429], [5.003, 0.251, 25.956], [4.998, 3.827, 22.279], [8.578, 9.662, 15.298], [6.68, 3.755, 20.398], [6.701, 7.64, 21.869], [1.605, 8.997, 22.24], [8.459, 6.567, 22.032], [1.722, 10.016, 20.343], [10.249, 5.184, 24.148], [1.497, 4.064, 24.433], [3.251, -0.072, 24.145], [3.25, 5.175, 24.138], [6.619, 6.192, 20.394], [10.251, -0.067, 24.137], [8.868, 1.012, 14.77], [1.5, 5.095, 20.553], [6.751, 6.651, 25.53], [1.499, 0.25, 25.958], [3.315, 0.894, 20.265], [4.996, -0.149, 20.647], [1.496, 2.692, 25.907], [5.03, 6.471, 22.193], [10.244, 9.864, 16.497], [4.996, 2.693, 25.911], [10.23, 2.433, 21.744], [3.249, 2.649, 23.951], [8.585, 3.811, 22.147], [6.747, 2.402, 21.855], [8.498, 5.503, 25.964], [10.172, 9.277, 20.639], [3.352, 6.132, 20.504], [1.478, 6.519, 22.056], [1.429, 3.75, 22.241], [10.25, 7.906, 23.95], [6.75, 7.904, 23.947], [8.38, 5.14, 20.529], [10.251, 6.654, 25.536], [5.0, 5.502, 25.952], [5.49, -0.14, 18.451], [10.251, 2.657, 23.95], [10.199, 6.159, 20.334], [3.251, 6.648, 25.526], [3.25, 7.901, 23.942], [10.252, 1.4, 25.531], [6.752, -0.068, 24.14], [6.751, 1.398, 25.535], [3.142, 2.299, 21.785], [8.556, 1.201, 22.218], [8.502, 0.25, 25.957], [1.5, 9.315, 24.429], [3.251, 1.398, 25.535], [10.269, 7.626, 21.831], [4.773, 4.855, 18.735], [8.5, 7.945, 25.903], [3.274, 7.614, 21.88], [5.0, 7.943, 25.9], [8.502, 2.692, 25.905], [5.0, 4.06, 24.432], [6.751, 5.179, 24.141], [8.501, 4.067, 24.435], [4.975, 1.316, 22.082], [3.296, 3.692, 20.394], [8.339, 9.097, 22.292], [1.502, 7.944, 25.902], [5.002, 9.314, 24.429], [3.467, 8.913, 20.343], [0.296, 2.057, 18.397], [1.502, 5.502, 25.959], [6.781, 8.983, 20.248], [6.745, 2.653, 23.954], [8.489, 9.764, 18.697], [9.748, 8.51, 14.129], [1.399, 8.306, 18.819], [4.592, 2.345, 17.735], [1.209, 9.037, 17.222], [3.24, 4.124, 17.958], [7.244, 2.136, 17.512], [7.533, 6.222, 16.981], [2.107, 2.671, 18.209], [8.117, 8.035, 16.703], [6.828, 10.098, 16.529], [1.333, 1.197, 21.664], [3.372, 4.384, 16.301], [0.023, 3.578, 19.985], [0.404, 6.27, 13.525], [9.608, 1.295, 20.016], [8.486, -0.138, 20.758], [8.567, 5.619, 15.521], [4.993, 5.035, 20.697], [6.944, 9.113, 18.139], [5.08, 9.063, 22.293], [1.064, 0.238, 18.546], [4.683, 8.674, 13.292], [2.684, 9.617, 16.629], [3.173, 8.004, 12.562], [0.92, 7.508, 16.013], [6.351, 7.454, 18.206], [6.828, 0.933, 20.439], [8.174, 5.326, 18.375], [1.979, 5.266, 18.513], [6.053, 5.673, 16.439], [5.83, 1.345, 17.084]]}, "run_times": ["melt and quench of 2 cells with the learned potential PET-MAD, 64 runs (175 atoms): 2,414 to 6,155 s each on 4 vCPUs (AMD EPYC, Intel Xeon).", "r²SCAN relaxation, 128 runs (175 atoms): 132 to 1,248 s each on 16 vCPUs (AMD EPYC, Intel Xeon).", "HSE06 single point, 4 runs (175 atoms): 655 to 1,782 s each on 16 vCPUs (AMD EPYC, Intel Xeon)."]}